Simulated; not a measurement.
{"formula": "NaSrP3O9", "space_group": "P-1", "property": "refractive index and optical absorption", "method": {"name": "r²SCAN by independent particles, moved to HSE06's gap, without excitons, local fields, phonons or spin–orbit coupling", "program": "dft", "known_error": "In our tests on 54 crystals with direct gaps over 1.2 eV, it missed the refractive index measured below the gap by 3% on average, while Abbe numbers were about a quarter too high, and absorption near the edge was often only half the measured."}, "notes": ["The onsets share the error of HSE06's gap. In our tests on 19 crystals other than halides to which it gave over 6 eV, HSE06 missed the measured gap, mostly an edge of absorption, by 0.65 eV on average, and was usually too narrow.", "The remaining notes are on the crystal's structure and ground state.", "The gap in r²SCAN is typically 20 to 30% too narrow, by our tests."], "values": {"refractive_index_at_long_wavelengths": 1.57, "electronic_permittivity": 2.47, "refractive_index_at_589_nm": 1.58, "refractive_index_at_589_nm_by_polarisation": {"at 33° from a": 1.57, "at 39° from c": 1.58, "at 39° from b": 1.59}, "birefringence_at_long_wavelengths": 0.026, "birefringence_at_589_nm": 0.027, "abbe_number": 84, "onset_of_direct_absorption_at_1_per_μm_eV": 8.17, "onset_above_band_gap_eV": 0.69, "onset_of_direct_absorption_at_10_per_μm_eV": 9.33, "direct_absorption_at_589_nm_per_μm": 0, "efficiency_of_an_ideal_solar_cell_0.5_μm_thick_by_direct_absorption_percent": 0.0}, "structure": {"cell": {"a": 6.826, "b": 7.158, "c": 7.733, "alpha": 83.95, "beta": 80.48, "gamma": 82.96}, "sites": [["Na", "2i", 0.0354, 0.1299, 0.1555], ["Sr", "2i", 0.4888, 0.769, 0.857], ["P", "2i", 0.1032, 0.6186, 0.2232], ["P", "2i", 0.2975, 0.8356, 0.4442], ["P", "2i", 0.3342, 0.2886, 0.7715], ["O", "2i", 0.1315, 0.3539, 0.6992], ["O", "2i", 0.147, 0.7642, 0.0726], ["O", "2i", 0.1615, 0.4152, 0.2], ["O", "2i", 0.1894, 0.6683, 0.3918], ["O", "2i", 0.2462, 0.8437, 0.6377], ["O", "2i", 0.2699, 0.0087, 0.3228], ["O", "2i", 0.3196, 0.1148, 0.8983], ["O", "2i", 0.416, 0.4436, 0.8423], ["O", "2i", 0.4683, 0.2444, 0.5868]], "relaxed_in": "r²SCAN", "starting_structure": "a calculated one from the Materials Project"}, "ground_state": {"method": "r²SCAN", "program": "dft", "energy_above_hull_meV_per_atom": 0, "magnetic_order": "none"}, "notes_on_the_results": {"notes": ["Every transition is moved up by 1.16 eV, which makes the least direct gap 7.53 eV, as in HSE06. The band gap in HSE06 is 7.49 eV, and without phonons nothing is absorbed between the two.", "The transition across r²SCAN's least direct gap, at Γ, is weak: its Kane energy 2|p|²/m is 0.30 eV, as a mean over polarisations. The first transition at that point whose mean Kane energy is 1 eV or more lies 1.10 eV higher.", "Direct absorption that is under 1 per μm, but can still matter in a thick piece, begins at the least direct gap of 7.53 eV.", "Some polarisation reaches 1 per μm at 7.75 eV, and at 8.29 eV all of them do, a spread of 0.54 eV. The first polarisation lies at 34° from b and the last at 43° from b, 76° apart.", "Up to 15 eV, the mean ε₂, smoothed, has a peak of 3.6 at 11.2 eV."]}, "run_times": {"this_property": ["HSE06 single point with band energies (28 atoms, 16 k-points, bands at 1 k-point): 26 s on 16 vCPUs (AMD EPYC).", "r²SCAN single point with independent-particle optics, 2 runs (28 atoms, 48 k-points): 21 s (1 k-point for the optics, 66 empty bands) and 4.8 min (96 empty bands) on 16 vCPUs (AMD EPYC).", "Together these used 89 vCPU-minutes."]}}